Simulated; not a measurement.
{"formula": "CdSnF6", "space_group": "R-3", "property": "phonon spectrum", "method": {"name": "harmonic phonons by finite displacements in r²SCAN", "program": "The DFT code for the forces and phonopy 4.13 for the interpolation, with our own scripts for the force constants and sums", "known_error": "In our tests of r²SCAN on insulators without moments, the highest optical frequency at Γ, without any longitudinal shift, was typically 1.3% from the measured one (91 crystals) and the entropy at 298 K 1.2% (62), with nine in ten within about 6 and 4%, but one soft polar mode was 30% too low."}, "notes": ["The force constants are from frozen waves at 4 distinct wavevectors, on a superlattice that is at least 10 Å across.", "The LO–TO splitting is from Born charges and ε∞ found by perturbation theory with r²SCAN.", "The optical frequencies at Γ are without the shift of the longitudinal modes.", "The sums over the modes are given whether or not the crystal survives to each temperature, and leave out anharmonicity and thermal expansion.", "An instability between the calculated wavevectors could be missed, as could a weak one to a uniform strain.", "The Debye temperature is that of a Debye spectrum with the same mean frequency, and can lie far from the usual one, which rests on the sound waves.", "The dispersion's lines are in the reciprocal axes of the conventional cell, and run from Γ up to the wave that doubles the primitive cell. A point with * is interpolated, which is least sure for the lowest branches, and can make a real mode imaginary. At ζ = 0 the longitudinal modes have their shift for that direction.", "Wavevectors q are in the reciprocal axes of the conventional cell.", "The values leave out spin–orbit coupling.", "The remaining notes are on the crystal's structure and ground state.", "The gap of a halide in r²SCAN is typically 25 to 35% too narrow, by our tests."], "structure": {"cell": {"a": 5.287, "c": 14.849}, "sites": [["Cd", "3a", 0, 0, 0], ["Sn", "3b", 0, 0, 0.5], ["F", "18f", 0.0158, 0.3109, 0.5775]], "relaxed_in": "r²SCAN", "starting_structure": "a calculated one from the Materials Project"}, "values": {"has_imaginary_modes": false, "highest_frequency_cm-1": 631, "optical_frequencies_at_gamma_cm-1": [108, 108, 116, 116, 123, 158, 158, 193, 203, 249, 264, 264, 275, 280, 280, 456, 456, 552, 552, 555, 603], "highest_longitudinal_frequency_at_gamma_cm-1": 628, "frequencies_at_zone_boundary_cm-1": {"q = (0, 1/2, 1)": [34, 38, 49, 97, 107, 110, 123, 130, 155, 166, 186, 221, 224, 259, 270, 273, 297, 322, 457, 543, 554, 554, 560, 589], "q = (1/2, 0, 1/2)": [58, 70, 74, 80, 83, 101, 134, 153, 154, 174, 206, 215, 229, 239, 274, 279, 293, 297, 481, 484, 537, 538, 597, 615], "q = (0, 0, 3/2)": [68, 68, 78, 78, 91, 104, 140, 140, 159, 159, 201, 237, 261, 261, 266, 273, 273, 274, 480, 480, 536, 536, 599, 631]}, "dispersion_cm-1": {"(ζ, 0, 0)": {"ζ = 0": [0, 0, 0, 108, 108, 116, 123, 133, 158, 171, 193, 203, 249, 264, 264, 275, 280, 319, 456, 456, 552, 555, 603, 615], "ζ = 3/8*": [42, 55, 71, 86, 87, 109, 131, 142, 159, 172, 198, 213, 232, 247, 267, 281, 285, 312, 469, 485, 543, 547, 597, 609], "ζ = 3/4*": [33, 65, 74, 82, 97, 115, 124, 141, 158, 172, 192, 226, 241, 252, 269, 279, 286, 297, 478, 482, 536, 554, 596, 611], "ζ = 9/8*": [45, 54, 75, 88, 94, 114, 126, 136, 158, 167, 196, 236, 245, 261, 264, 272, 279, 292, 467, 485, 541, 545, 598, 622], "ζ = 3/2": [34, 38, 49, 97, 107, 110, 123, 130, 155, 166, 186, 221, 224, 259, 270, 273, 297, 322, 457, 543, 554, 554, 560, 589]}, "(ζ, ζ, 0)": {"ζ = 0": [0, 0, 0, 108, 108, 116, 123, 133, 158, 171, 193, 203, 249, 264, 264, 275, 280, 319, 456, 456, 552, 555, 603, 615], "ζ = 1/6*": [26, 51, 60, 85, 98, 118, 122, 144, 159, 167, 204, 209, 240, 243, 274, 276, 281, 316, 465, 475, 543, 554, 599, 611], "ζ = 1/4*": [37, 63, 71, 83, 94, 109, 118, 142, 168, 171, 200, 214, 234, 237, 269, 279, 289, 312, 478, 483, 537, 555, 595, 604], "ζ = 1/3*": [44, 54, 63, 91, 98, 109, 119, 131, 171, 177, 187, 214, 232, 243, 265, 277, 302, 309, 475, 497, 543, 557, 591, 594], "ζ = 1/2": [34, 38, 49, 97, 107, 110, 123, 130, 155, 166, 186, 221, 224, 259, 270, 273, 297, 322, 457, 543, 554, 554, 560, 589]}, "(0, 0, ζ)": {"ζ = 0": [0, 0, 0, 108, 108, 116, 116, 143, 158, 158, 193, 249, 249, 264, 264, 278, 280, 280, 456, 456, 552, 552, 603, 628], "ζ = 3/8*": [22, 22, 29, 103, 103, 120, 120, 138, 160, 160, 196, 246, 251, 263, 263, 278, 279, 279, 459, 459, 550, 550, 602, 629], "ζ = 3/4*": [43, 43, 56, 95, 95, 127, 127, 127, 162, 162, 199, 242, 256, 262, 262, 276, 276, 278, 467, 467, 545, 545, 601, 630], "ζ = 9/8*": [59, 59, 78, 85, 85, 114, 135, 135, 161, 161, 201, 239, 261, 261, 262, 274, 274, 276, 476, 476, 539, 539, 600, 630], "ζ = 3/2": [68, 68, 78, 78, 91, 104, 140, 140, 159, 159, 201, 237, 261, 261, 266, 273, 273, 274, 480, 480, 536, 536, 599, 631]}}, "density_of_states": {"bin_width_cm-1": 40, "percent_of_modes": [3, 10, 13, 10, 10, 8, 13, 8, 0, 0, 0, 5, 3, 9, 5, 3]}, "mean_frequency_cm-1": 264, "mean_frequency_by_element_cm-1": {"Cd": 133, "Sn": 220, "F": 294}, "debye_temperature_of_the_mean_frequency_K": 507, "widest_gap_cm-1": 134, "branch_groups": [{"branches": 18, "range_cm-1": [0, 322], "kinetic_energy_percent": {"F": 70, "Cd": 17, "Sn": 14}}, {"branches": 6, "range_cm-1": [456, 631], "kinetic_energy_percent": {"F": 91}}], "zero_point_energy_meV_per_atom": 49.1, "vibrational_free_energy_meV_per_atom": {"50 K": 49, "100 K": 45, "200 K": 30, "298 K": 5, "600 K": -108, "1000 K": -317}, "vibrational_entropy_J_per_K_mol_atoms": {"50 K": 3.5, "100 K": 9.4, "200 K": 19.8, "298 K": 27.7, "600 K": 43.6, "1000 K": 55.9}, "isochoric_heat_capacity_J_per_K_mol_atoms": {"50 K": 5.7, "100 K": 11.7, "200 K": 18.2, "298 K": 21.1, "600 K": 23.8, "1000 K": 24.5}, "isochoric_specific_heat_at_298_K_J_per_g_K": 0.489, "mean_on_site_force_constant_N_per_m": {"Cd": 168, "Sn": 566, "F": 132}, "rms_displacement_along_one_axis_at_298_K_Å": {"Cd": 0.123, "Sn": 0.111, "F": 0.152}, "rms_displacement_along_one_axis_at_0_K_Å": {"Cd": 0.042, "Sn": 0.038, "F": 0.07}, "rms_displacement_by_axis_at_298_K_Å": {"Cd": {"c": 0.111, "perpendicular to c": 0.129}, "Sn": {"c": 0.1, "perpendicular to c": 0.116}, "F": {"c": 0.152, "perpendicular to c": 0.152}}}, "ground_state": {"method": "r²SCAN", "program": "dft", "energy_above_hull_meV_per_atom": 0, "magnetic_order": "none"}, "notes_on_the_results": {"notes": ["The zone's boundary is listed only where a wave doubles the cell. The softest mode there has 38% of its kinetic energy on Cd, 36% on Sn and 26% on F, and moves the atoms mostly perpendicular to c."]}, "run_times": {"this_property": ["r²SCAN single point, 43 runs: from 9 s (8 atoms, 128 k-points) to 60 s (16 atoms, 64 k-points) on 4 vCPUs, summing to 20 min.", "r²SCAN DFPT permittivity and Born charges with their ground state (8 atoms, 98 k-points, further k-points of its own for the field's response): 8 s on 16 vCPUs (Intel Xeon).", "phonopy, phonon spectrum and thermal properties from given force constants (8 atoms): 4 s on 4 vCPUs (Intel Xeon).", "phonopy, phonon density of states from given force constants (8 atoms): 3 s on 4 vCPUs (Intel Xeon).", "phonopy, phonon dispersion from given force constants (8 atoms): 1 s on 4 vCPUs (Intel Xeon).", "Together these used 84 vCPU-minutes."]}}